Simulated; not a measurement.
{"molecule": "ZnH(SMe)", "what": "The cross section and rate for the ionisation of hydrido(methanethiolato)zinc by electrons, with its polarisability, in the gas", "formula": "CH4SZn", "ligands": {"SMe": "methanethiolato"}, "about": "Each species is calculated as one molecule in vacuum, in its lowest form found. Molecules are chosen to fill series, and some have never been made.", "series": ["The ions of MH(SMe), in the gas", "The ions of Zn(SMe)X, in the gas", "The ions of ZnHX, in the gas", "The ions of ZnH₂₋ₙ(SMe)ₙ, in the gas"], "method": {"structure": "The lowest form found of the neutral, a singlet, from starts that the learned potential OrbMol-v2 proposed. It was relaxed in ωB97X-D3(BJ), in PySCF.", "cross_section": "The binary-encounter-Bethe (BEB) model of Kim and Rudd (Phys. Rev. A 50, 3954), a formula with no fitted constant, on the binding and kinetic energies of Hartree–Fock orbitals from PySCF 2.15.1. Those are in def2-TZVP. The level with the largest share (96%) of the orbital that ωB97X-D3(BJ)'s ion lacks is moved to ωB97M-V's vertical ionisation energy, as is any that lies above that, and the others keep Hartree–Fock's energies, which are often too deep. The rates depend strongly on those levels, so they're rougher than the peak. It's the total over all the ions that a collision gives, but leaves out excitation followed by autoionisation. Orbitals of like energies are listed together. Atoms beyond Ne have that basis uncontracted, and SBKJC core potentials, after Huo and Kim (Chem. Phys. Lett. 319, 576). Ionisation from those cores is left out.", "on_G₀W₀'s_levels": "The same sum, on ωB97X-D3(BJ)'s orbitals in that basis, with their binding energies from PySCF's G₀W₀ (density-fitted, by analytic continuation), and with no level moved. Each estimates a band of the photoelectron spectrum, without spin–orbit coupling, though beyond about 20 eV a real band often breaks up into satellites. Levels that DFT puts deeper than 40 eV only keep DFT's energies, and are marked so. A level's make-up is Löwdin's, in the free atoms' orbitals.", "dipole_and_polarisability": "ωB97M-V without its VV10 term, in PySCF, with all electrons in x2c-TZVPPall and diffuse functions. The polarisability is the electronic part alone, from the dipole in small static fields."}, "checks_against_measurements": ["On 13 measured peak cross sections of main-group molecules (etchants, CO2 and halides of Si, Ga, Ge and Sn), BEB on Hartree–Fock's levels is off by a mean of 1.54 Å² (20.6%), and it misses the limits that were set beforehand (20% in values, 50% in their differences, and 85% of those with the right sign). Its mean signed error is -9.8%, and its largest is 3.71 Å². Its differences between related molecules are 38% off, and 10 of the 11 that are clearly not zero have the right sign. On those 13, BEB on G₀W₀'s levels is off by 22.7%, and misses the limits too. On 7 more (alcohols, oxides of nitrogen and C2H2), which are too few to judge, the two are off by 12.5% and 20.6%, or 16.1% and 19.5% with a rough value for SiMe4.", "The rates, and the cross sections away from the peak, aren't checked.", "On 240 measured photoelectron bands up to 20 eV, of 50 small closed-shell molecules with no metal (matched in order), G₀W₀ is off by a mean of 0.24 eV (1.6%) and at most 1.0 eV, which passes the limit of 3% that was set beforehand. On 58 measured first bands of closed shells, many with heavy atoms, G₀W₀ is off by a mean of 0.15 eV (1.3%) and at most 0.5 eV, which passes the limit of 3% that was set beforehand. Radicals' aren't checked.", "On 16 measured polarisabilities (of hydrides, halides, three metallocenes and OsO4), ωB97M-V is off by a mean of 0.31 Å³ (3.6%), which passes the limit of 6% that was set beforehand, as do its trends. It had no case like this one, so this counts as unchecked."], "vertical_ionisation_energy_eV": {"ωB97M-V": 8.91, "PBE0-D3(BJ)": 8.83, "r²SCAN-D4": 8.82, "B2GP-PLYP-D3(BJ)": 8.87, "CCSD(T)": 8.97}, "Hartree–Fock_orbitals_[binding_eV,kinetic_eV,electrons]": [[9.3, 21.3, 2, "moved to the ionisation energy"], [10.3, 21.4, 2], [12.3, 22.3, 2], [13.2, 29.0, 2], [16.0, 25.8, 4], [21.4, 200.8, 2], [22.1, 301.6, 8], [23.2, 104.0, 2], [27.7, 26.4, 2], [106.7, 151.2, 6], [159.0, 79.2, 2], [306.2, 436.0, 2]], "BEB_cross_section_Å²": {"10 eV": 0.24, "12 eV": 0.941, "15 eV": 2.31, "20 eV": 4.57, "30 eV": 7.49, "50 eV": 9.65, "70 eV": 9.97, "100 eV": 9.56, "200 eV": 7.61, "500 eV": 4.64, "1000 eV": 2.91}, "its_peak": {"eV": 68, "Å²": 9.97}, "BEB_rate_coefficient_for_Maxwellian_electrons_m³_per_s": {"kT = 2 eV": {"value": 4.6e-16, "with_the_methods'_highest_and_lowest_ionisation_energies": [4.5e-16, 4.8e-16]}, "kT = 3 eV": {"value": 3.1e-15, "with_the_methods'_highest_and_lowest_ionisation_energies": [3.1e-15, 3.2e-15]}, "kT = 5 eV": {"value": 1.7e-14, "with_the_methods'_highest_and_lowest_ionisation_energies": [1.7e-14, 1.8e-14]}, "kT = 10 eV": {"value": 7.9e-14, "with_the_methods'_highest_and_lowest_ionisation_energies": [7.9e-14, 8e-14]}}, "on_G₀W₀'s_levels": {"G₀W₀_levels_[binding_eV,kinetic_eV,electrons,make-up]": [[9.0, 23.7, 2, "91% S 3p"], [10.1, 22.2, 2, "69% S 3p, 24% H 1s"], [12.0, 28.2, 2, "43% H 1s, 20% Zn 4s"], [12.7, 39.0, 2, "35% S 3p, 26% C 2p"], [15.0, 27.4, 2, "58% C 2p, 34% H 1s"], [15.1, 31.7, 2, "54% C 2p, 30% H 1s"], [17.4, 254.4, 2, "84% Zn 3d"], [17.5, 301.7, 8, "99% Zn 3d"], [20.2, 36.0, 2, "40% S 3s"], [24.0, 25.2, 2, "36% C 2s, 33% S 3s"], [91.0, 150.6, 6, "100% Zn 3p", "DFT's"], [138.3, 78.8, 2, "99% Zn 3s", "DFT's"], [280.2, 435.5, 2, "99% C 1s", "DFT's"]], "BEB_cross_section_Å²": {"10 eV": 0.198, "12 eV": 0.919, "15 eV": 2.31, "20 eV": 4.72, "30 eV": 7.97, "50 eV": 10.4, "70 eV": 10.8, "100 eV": 10.4, "200 eV": 8.35, "500 eV": 5.15, "1000 eV": 3.23}, "its_peak": {"eV": 70, "Å²": 10.8}, "BEB_rate_coefficient_for_Maxwellian_electrons_m³_per_s": {"kT = 2 eV": 4.5e-16, "kT = 3 eV": 3.2e-15, "kT = 5 eV": 1.8e-14, "kT = 10 eV": 8.3e-14}, "agreement": "Its first level, at 9.02 eV, is 1% above ωB97M-V's vertical ionisation energy. Its peak is 8% above that on Hartree–Fock's levels, and its rate at kT = 3 eV is 1% above theirs."}, "in_ωB97M-V": {"dipole_moment_D": 1.4, "mean_polarisability_Å³": 9.22}, "atoms_in_ωB97X-D3(BJ)_Å": "Zn 0.000 0.000 0.000; H 0.381 0.755 1.277; C -2.345 -0.866 -1.823; S -0.529 -1.068 -1.804; H -2.710 -1.380 -2.712; H -2.809 -1.320 -0.948; H -2.633 0.183 -1.891", "run_times": ["ωB97X-D3(BJ) relaxations of a neutral species, with its vibrations, and its single points in four functionals and with spin–orbit coupling, and its ions at that structure, its Hartree–Fock orbitals and its dipole in small fields, in PySCF (7 atoms): 226 s on 4 vCPUs (AMD EPYC).", "ωB97X-D3(BJ) single points of a neutral and its cation, with the neutral's Hartree–Fock orbitals and G0W0 levels, in PySCF (7 atoms): 36 s on 4 vCPUs (Intel Xeon)."]}